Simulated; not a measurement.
{"formula": "Li3Ge3P7", "space_group": "P2_1/m", "property": "refractive index and optical absorption", "method": {"name": "r²SCAN by independent particles, moved to HSE06's gap, without excitons, local fields, phonons or spin–orbit coupling", "program": "dft", "known_error": "In our tests on 54 crystals with direct gaps over 1.2 eV, it missed the refractive index measured below the gap by 3% on average, while Abbe numbers were about a quarter too high, and absorption near the edge was often only half the measured."}, "notes": ["The onsets share the error of HSE06's gap. In our tests on 150 semiconductors to which it gave 1 to 4 eV, HSE06 missed the measured gap by 0.3 eV on average, and was up to about 1 eV too narrow in ionic ones.", "Coordinates of k are in the reciprocal axes of the conventional cell."], "caution": "Some of these results are doubtful; see the notes after them.", "values": {"refractive_index_at_long_wavelengths": 3.0, "electronic_permittivity": 9.01, "refractive_index_at_589_nm": 3.44, "refractive_index_at_589_nm_by_polarisation": {"perpendicular to the ab plane": 3.18, "along a": 3.54, "along b": 3.57}, "birefringence_at_long_wavelengths": 0.272, "birefringence_at_589_nm": 0.395, "abbe_number": null, "onset_of_direct_absorption_at_1_per_μm_eV": 1.9, "onset_above_band_gap_eV": 0.57, "onset_of_direct_absorption_at_10_per_μm_eV": 2.62, "direct_absorption_at_589_nm_per_μm": 2.6, "efficiency_of_an_ideal_solar_cell_0.5_μm_thick_by_direct_absorption_percent": 18.0}, "structure": {"cell": {"a": 6.51, "b": 7.405, "c": 10.884, "beta": 102.95}, "sites": [["Li", "2e", 0.1141, 0.25, 0.4767], ["Li", "2e", 0.6647, 0.25, 0.5657], ["Li", "2e", 0.7822, 0.25, 0.8428], ["Ge", "2e", 0.2457, 0.25, 0.2341], ["Ge", "4f", 0.2395, 0.0004, 0.7592], ["P", "2e", 0.1865, 0.25, 0.0132], ["P", "2e", 0.383, 0.25, 0.6839], ["P", "2e", 0.6118, 0.25, 0.3247], ["P", "4f", 0.1194, 0.505, 0.3112], ["P", "4f", 0.3259, 0.5131, 0.9819]], "relaxed_in": "r²SCAN", "starting_structure": "a guess, made by putting other elements into another crystal's structure, and relaxing or resizing it with learned potentials"}, "ground_state": {"method": "r²SCAN", "program": "dft", "energy_above_hull_meV_per_atom": 6, "magnetic_order": "none"}, "notes_on_the_results": {"notes": ["Every transition is moved up by 0.46 eV, which makes the least direct gap 1.47 eV, as in HSE06. The band gap in HSE06 is 1.32 eV, and without phonons nothing is absorbed between the two.", "The transition across r²SCAN's least direct gap, at the zone-boundary point k = (0.5, 0, −0.5), is weak: its Kane energy 2|p|²/m is 0.17 eV, as a mean over polarisations. The first transition at that point whose mean Kane energy is 1 eV or more lies 1.20 eV higher.", "Direct absorption that is under 1 per μm, but can still matter in a thick piece, begins at the least direct gap of 1.47 eV.", "Some polarisation reaches 1 per μm at 1.85 eV, and at 1.98 eV all of them do, a spread of 0.13 eV. The first polarisation lies along b and the last at 9° from a, 90° apart.", "Up to 8 eV, the mean ε₂, smoothed by 0.1 eV, has a peak of 15 at 4.8 eV.", "Light of 589 nm lies above the direct gap, so the index there is the real part of a complex one, which we haven't tested and which can change fast with the wavelength. The mean index rises by 0.3418 from 656 to 486 nm, for an Abbe number of 7.1, which doesn't count, since the crystal absorbs at or near those wavelengths.", "Sunlight (AM1.5G) offers 35.4 mA/cm² above the band gap of 1.32 eV, of which a film 500 nm thick on a mirror, with no reflection at its front, absorbs 19.4 by direct transitions. With only the radiative loss of a perfect absorber with that gap, a film's efficiency would be 18.0%.", "The remaining notes are on the crystal's structure and ground state.", "At its size, the gap in r²SCAN is typically 20 to 40% too narrow, by our tests, and can be under half the real one."]}, "run_times": {"this_property": ["HSE06 single point with band energies (26 atoms, 36 k-points, bands at 4 k-points): 31 s on 32 vCPUs (Intel Xeon).", "r²SCAN single point with independent-particle optics (26 atoms, 72 k-points, 36-point k-mesh for the optics, 185 bands, k·p interpolation between the k-points): 51 s on 16 vCPUs (Intel Xeon).", "r²SCAN single point with independent-particle optics (26 atoms, 72 k-points, 1 k-point for the optics, 37 empty bands): 31 s on 16 vCPUs (Intel Xeon).", "Together these used 38 vCPU-minutes."]}}